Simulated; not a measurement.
{"formula": "CaYFe2O6", "space_group": "Pmn2_1", "property": "refractive index and optical absorption", "method": {"name": "r²SCAN+U by independent particles, moved to HSE06's gap, without excitons, local fields, phonons or spin–orbit coupling", "program": "dft", "known_error": "We have no test on magnets, and in our tests on 54 other crystals with direct gaps over 1.2 eV, it missed the refractive index measured below the gap by 3% on average."}, "notes": ["HSE06 can hold up moments and open a false gap in a compound that is really a metal, as many with one d electron or a mixed valence are.", "The onsets share the error of HSE06's gap. In our tests on 44 magnetic insulators of 3d metals, HSE06 missed the measured gap, mostly an edge of absorption, by 0.7 eV on average, and was usually too wide.", "Coordinates of k are in the reciprocal axes of the conventional cell.", "The remaining notes are on the crystal's structure and ground state.", "In our tests on oxides, the gap in r²SCAN with a U missed measured ones by 0.5 eV on average, and was about as often too wide as too narrow.", "r²SCAN+U can choose the wrong magnetic order, or give one to a crystal that really has none."], "caution": "Some of these results are doubtful; see the notes after them.", "values": {"refractive_index_at_long_wavelengths": 2.69, "electronic_permittivity": 7.34, "refractive_index_at_589_nm": 2.44, "refractive_index_at_589_nm_by_polarisation": {"along a": 1.7, "along b": 2.77, "along c": 2.86}, "birefringence_at_long_wavelengths": 0.724, "birefringence_at_589_nm": 1.191, "abbe_number": null, "onset_of_direct_absorption_at_1_per_μm_eV": 1.43, "onset_above_band_gap_eV": 0.29, "onset_of_direct_absorption_at_10_per_μm_eV": 1.65, "direct_absorption_at_589_nm_per_μm": 22, "efficiency_of_an_ideal_solar_cell_0.5_μm_thick_by_direct_absorption_percent": 24.1}, "structure": {"cell": {"a": 7.46, "b": 5.604, "c": 5.297}, "sites": [["Ca", "2a", 0, 0.1918, 0], ["Y", "2a", 0, 0.6742, 0.4674], ["Fe", "4b", 0.2495, 0.2397, 0.4827], ["O", "2a", 0, 0.2733, 0.572], ["O", "2a", 0, 0.7771, 0.8839], ["O", "4b", 0.1983, 0.9361, 0.2888], ["O", "4b", 0.2049, 0.4475, 0.1989]], "relaxed_in": "r²SCAN+U (U = 2.5 eV on Fe)", "starting_structure": "a guess, made by putting other elements into another crystal's structure, and relaxing or resizing it with learned potentials"}, "ground_state": {"method": "r²SCAN+U", "program": "dft", "energy_above_hull_meV_per_atom": 5, "magnetic_order": "antiferromagnetic"}, "notes_on_the_results": {"notes": ["Every transition is moved up by 0.80 eV, which makes the least direct gap 1.43 eV, as in HSE06. The band gap in HSE06 is 1.14 eV, and without phonons nothing is absorbed between the two.", "The transition across r²SCAN+U's least direct gap, at a point near k = (0.5, 0.23, 0.27), is weak: its Kane energy 2|p|²/m is 0.17 eV, as a mean over polarisations (0.51 along a, 0.00 along b and 0.01 along c). No transition at that point up to 3.0 eV higher has a mean Kane energy of 1 eV.", "Some polarisation reaches 1 per μm at 1.43 eV, and at 1.62 eV all of them do, a spread of 0.19 eV. By axis, it is first reached at 1.43 eV along a, 1.60 eV along b and 1.62 eV along c.", "Up to 8 eV, the mean ε₂, smoothed by 0.1 eV, has peaks of 8.7 at 1.8 eV and 6.6 at 4.8 eV.", "Light of 589 nm lies above the direct gap, so the index there is the real part of a complex one, which we haven't tested and which can change fast with the wavelength. The mean index doesn't rise from 656 nm to 486, where it is 2.85 and 2.33, so it has no Abbe number.", "The mean indices, the absorption, its onsets and the efficiency are from n and k averaged over the three principal polarisations, whose permittivities are the eigenvalues of the complex tensor. The electronic permittivity is the mean of those eigenvalues in the static limit, and so needn't be the mean index squared. At 589 nm the three polarisations have indices of 1.68, 2.79 and 2.86, and coefficients 4πk/λ of 52, 7.0 and 7.6 per μm. The calculated state has less symmetry than the space group, so the principal polarisations aren't those that the space group singles out, and this spectrum is that of one domain. The onsets that are given for single polarisations are for linear ones, which needn't be these. Where the polarisations differ much, a real film or powder can be far from their mean, depending on its grains' size and orientation. Strong transitions at lower photon energies push at least one polarisation's ε₁ near or below zero there. Local fields and those transitions' lifetimes would move and weaken that resonance, so the values at this wavelength are only rough.", "Sunlight (AM1.5G) offers 43.0 mA/cm² above the band gap of 1.14 eV, of which a film 500 nm thick on a mirror, with no reflection at its front, absorbs 31.3 by direct transitions. With only the radiative loss of a perfect absorber with that gap, a film's efficiency would be 24.1%. That is as uncertain as the absorption near the edge.", "The shift exceeds the gap that it corrects, so the strength of the absorption near the edge is uncertain. Where that absorption is strong, the index is uncertain too, even at long wavelengths. In a magnet one shift for all transitions is crude, and those within an ion's own shell, which colour many such crystals, are missing. Its magnetic order, with its orbitals, has less symmetry than the given structure, and so adds to any difference between polarisations. Domains, or warmth, would average that part out.", "The order of its spins splits polarisations that the given structure makes alike, so the spread of the onsets is unsure, and the birefringence may owe something to that order.", "The remaining notes are on the crystal's structure and ground state.", "A distortion to a lower symmetry strains the crystal by up to 0.8% and shifts atoms by up to 0.07 Å, which is averaged out in the structure that is given."]}, "run_times": {"this_property": ["HSE06 single point with band energies (20 atoms, 32 k-points, bands at 3 k-points, spin-polarised): 80 s on 16 vCPUs (AMD EPYC).", "r²SCAN+U single point with independent-particle optics (20 atoms, 512 k-points, 181 bands, k·p interpolation between the k-points, spin-polarised): 6.7 min on 16 vCPUs (AMD EPYC).", "r²SCAN+U single point with independent-particle optics (20 atoms, 512 k-points, 1 k-point for the optics, 65 empty bands, spin-polarised): 5.8 min on 16 vCPUs (AMD EPYC).", "Together these used 3.7 vCPU-hours."]}}